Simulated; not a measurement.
{"formula": "Ba2FeV2O9", "space_group": "P2_1/m", "property": "band gap", "method": {"name": "HSE06, without phonons or spin–orbit coupling", "program": "dft", "known_error": "In our tests on 44 magnetic insulators of 3d metals, HSE06 missed the measured gap, mostly an edge of absorption, by 0.7 eV on average, and was usually too wide."}, "notes": ["Coordinates of k are in the reciprocal axes of the conventional cell.", "The remaining notes are on the crystal's structure and ground state.", "r²SCAN+U can choose the wrong magnetic order, or give one to a crystal that really has none."], "caution": "The crystal's structure or ground state is in some doubt; see the notes after the results.", "values": {"band_gap_eV": 1.8, "gap_type": "direct", "valence_top_at": "Γ", "conduction_bottom_at": "Γ", "least_direct_gap_eV": 1.8, "sizes_of_the_largest_moments_within_atomic_spheres_μB": {"Fe": 3.34, "O": 0.17}}, "structure": {"cell": {"a": 8.451, "b": 5.824, "c": 9.323, "beta": 114.34}, "sites": [["Ba", "2e", 0.293, 0.25, 0.4064], ["Ba", "2e", 0.7005, 0.25, 0.2299], ["Fe", "2a", 0, 0, 0], ["V", "2e", 0.5795, 0.25, 0.8054], ["V", "2e", 0.99, 0.25, 0.6851], ["O", "2e", 0.1241, 0.25, 0.5953], ["O", "2e", 0.1433, 0.25, 0.0676], ["O", "2e", 0.4793, 0.25, 0.9261], ["O", "2e", 0.7843, 0.25, 0.5511], ["O", "2e", 0.8125, 0.25, 0.918], ["O", "4f", 0.0252, 0.4995, 0.8008], ["O", "4f", 0.4889, 0.5177, 0.3134]], "relaxed_in": "r²SCAN+U (U = 2.5 eV on Fe and 1 eV on V)", "starting_structure": "a calculated one from the Alexandria database"}, "ground_state": {"method": "r²SCAN+U", "program": "dft", "energy_above_hull_meV_per_atom": 43, "band_gap_eV": 0.74, "magnetic_order": "ferromagnetic", "kind_of_order_is_decided_in_this_method": false}, "notes_on_the_results": {"notes": ["Both edges belong to the majority spin.", "The conduction bands are as low at a point near k = (0, 0.29, 0), to within 0.01 eV.", "The remaining notes are on the crystal's structure and ground state.", "The magnetic order is undecided, since the lowest states are too close to rank with confidence."]}, "run_times": {"this_property": ["HSE06 single point with band energies (28 atoms, 24 k-points, bands at 5 k-points, spin-polarised): 76 s on 16 vCPUs (AMD EPYC)."]}}